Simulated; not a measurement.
{"formula": "NaCd2MoF8", "space_group": "Cmmm", "property": "Bader charges", "method": {"name": "r²SCAN+U (U = 2.7 eV on Mo), with Bader's analysis of the density", "program": "our DFT code", "known_error": "In our tests on over 100 crystals, our DFT code's and VASP's mean charges of an element differed by 0.01 e in the median, and by about 0.3 e at most, in perchlorates, where our DFT code's match a calculation with all the electrons."}, "notes": ["A Bader charge is not an oxidation state: in a salt it's usually smaller, and in an alloy it also counts how the atoms share the space.", "Our own script averages the atoms' charges, and gives any maximum of the density on a bond between two like atoms of a non-metal or metalloid to those atoms.", "The remaining notes are on the crystal's structure and ground state.", "The gap in r²SCAN+U may be too narrow, but a U on Mo or W can also open a gap in a crystal that is really a metal.", "r²SCAN+U can choose the wrong magnetic order, or give one to a crystal that really has none."], "caution": "The crystal's structure or ground state is in some doubt; see the notes after the results.", "values": {"mean_charges_e": {"Na": 0.91, "Cd": 1.53, "Mo": 2.18, "F": -0.77}, "mean_basin_volumes_Å3": {"Na": 8.3, "Cd": 14.7, "Mo": 13.0, "F": 15.7}}, "structure": {"cell": {"a": 7.086, "b": 7.143, "c": 6.967}, "sites": [["Na", "2a", 0, 0, 0], ["Cd", "4l", 0, 0.5, 0.2439], ["Mo", "2d", 0, 0, 0.5], ["F", "4g", 0.3062, 0, 0], ["F", "4h", 0.2954, 0, 0.5], ["F", "8n", 0, 0.1903, 0.2776]], "relaxed_in": "r²SCAN+U (U = 2.7 eV on Mo)", "starting_structure": "a calculated one from the Alexandria database"}, "ground_state": {"method": "r²SCAN+U", "program": "our DFT code", "energy_above_hull_meV_per_atom": 28, "magnetic_order": "ferromagnetic", "kind_of_order_is_decided_in_this_method": false}, "notes_on_the_results": {"notes": ["The remaining notes are on the crystal's structure and ground state.", "The crystal's relaxation began in space group P2/m with 12 atoms in the primitive cell, and ended within 0.03 Å of the higher symmetry of space group Cmmm.", "The magnetic order is undecided, since the lowest states are too close to rank with confidence.", "The gap depends on the order: in r²SCAN+U and on the same k-points, another state, with opposed spins and no net moment, has a gap that is 0.07 eV wider."]}, "run_times": {"this_property": ["Our DFT code, r²SCAN+U single point with Bader charges (12 atoms, 240 k-points, spin-polarised): 37 s on 16 vCPUs (Intel Xeon)."]}}